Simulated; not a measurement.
{"formula": "C2H9N4O5P", "space_group": "P-1", "property": "band gap under pressure", "method": {"name": "r²SCAN+rVV10, from cells of slightly less and more volume with the shape and atoms relaxed, at 0 K", "program": "dft", "known_error": "In our tests of r²SCAN on nine mostly stiff crystals without moments, the gap's dE/d ln V was on average 1.0 eV from the measured one and its dE/dP 7 meV per GPa, though a soft crystal's error per GPa can be many times that."}, "notes": ["Its molecules, chains or layers are only weakly bound to one another, so the modulus, and any slope per GPa, is rough.", "The remaining notes are on the crystal's structure and ground state.", "In a crystal of molecules, the gap in r²SCAN+rVV10 was typically 35 to 45% narrower than by G₀W₀ in our tests."], "structure": {"cell": {"a": 6.591, "b": 8.212, "c": 8.34, "alpha": 61.78, "beta": 75.69, "gamma": 82.38}, "sites": [["C", "2i", 0.0708, 0.0831, 0.2791], ["C", "2i", 0.1643, 0.0807, 0.779], ["H", "2i", 0.0612, 0.6998, 0.6653], ["H", "2i", 0.0726, 0.3258, 0.7746], ["H", "2i", 0.1205, 0.7993, 0.2331], ["H", "2i", 0.2067, 0.2556, 0.3283], ["H", "2i", 0.2384, 0.8443, 0.7561], ["H", "2i", 0.3129, 0.5007, 0.4811], ["H", "2i", 0.3851, 0.1691, 0.8501], ["H", "2i", 0.4761, 1.0052, 0.7733], ["H", "2i", 0.5165, 0.6681, 0.9675], ["P", "2i", 0.4537, 0.5326, 0.744], ["O", "2i", 0.2255, 0.9836, 0.2667], ["O", "2i", 0.2848, 0.5405, 0.6466], ["O", "2i", 0.3213, 0.4663, 0.3775], ["O", "2i", 0.4453, 0.6863, 0.7973], ["O", "2i", 0.4328, 0.3392, 0.9241], ["N", "2i", 0.0211, 0.2067, 0.791], ["N", "2i", 0.0701, 0.2248, 0.3155], ["N", "2i", 0.1217, 0.944, 0.7455], ["N", "2i", 0.3544, 0.0832, 0.8028]], "relaxed_in": "r²SCAN+rVV10", "starting_structure": "a calculated one from the Materials Project"}, "values": {"gap_slope_with_pressure_meV_per_GPa": -93.6, "gap_slope_with_log_volume_eV": 1.57, "least_direct_gap_slope_with_log_volume_eV": 1.55, "hydrostatic_bulk_modulus_GPa": 16.8}, "ground_state": {"method": "r²SCAN+rVV10", "program": "dft", "energy_above_hull_meV_per_atom": 25, "band_gap_eV": 5.3, "magnetic_order": "none"}, "notes_on_the_results": {"notes": ["With 2% less and more volume (steps of 0.02 in ln V), and the shape and atoms relaxed, the pressure changes by +0.36 and −0.31 GPa, which is a bulk modulus of 16.8 GPa. Each 1% of volume changes a by 0.15%, b by 0.26% and c by 0.09%, and the angles too.", "The r²SCAN+rVV10 gap changes by −33 meV when squeezed and by +30 meV when stretched, so dE/d ln V is 1.57 eV and dE/dP is −93.6 meV per GPa.", "The least direct gap changes by −32 meV when squeezed and by +30 meV when stretched, so its dE/d ln V is 1.55 eV and its dE/dP is −92.4 meV per GPa."]}, "run_times": {"this_property": ["r²SCAN+rVV10 relaxation in a fixed cell, 11 runs (42 atoms, 120 k-points): from 18 s (3 steps) to 78 s (7 steps) on 16 vCPUs, summing to 8.0 min.", "r²SCAN+rVV10 single point with band energies, 3 runs (42 atoms, 36 k-points, bands at 77 k-points): 23 to 33 s each on 16 vCPUs (Intel Xeon), summing to 82 s.", "Together these used 2.5 vCPU-hours."]}}